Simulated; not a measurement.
{"formula": "BaS", "space_group": "Fm-3m", "property": "point defect", "of": {"defect": "Eu on Ba's site"}, "method": {"name": "r²SCAN+rVV10 supercell at one k-point, searched from several starting structures in PBEsol, corrected for its size, and set against HSE06's band edges", "program": "VASP 6.6.1, with our DFT code for the band edges and the permittivity, and pydefect 0.10.1 for the correction", "known_error": "Levels of a 4f shell weren't checked against measurement, but in r²SCAN Eu's lay 1.1 and 2.9 eV nearer the valence band, in two crystals, than an empirical model of spectra puts them; formation energies were 0.5 eV off for Schottky and Frenkel pairs, nearly all in halides, and a like calculation of neutral oxygen vacancies was 0.8 eV off."}, "notes": ["Charges from +3 to −1 were calculated, in a supercell of 54 atoms whose images lie 13.6 Å apart. There, at one mean-value k-point, away from Γ, VASP relaxed 16 defect structures with PBEsol, and then, with r²SCAN+rVV10, the best at each charge that the defect held. A relaxation stops, often at its first step in the second functional, once it is predicted to gain under 4 meV more in the first or 8 meV in the second, and that gain is counted. One that runs out of steps may have up to 50 meV left. The size correction (after Kumagai and Oba) uses a static permittivity of 12.7.", "The remaining notes are on the crystal's structure and ground state.", "The gap in r²SCAN+rVV10 is typically 20 to 30% too narrow, by our tests."], "values": {"host_band_gap_eV": 3.12, "stable_charges": [1, 0], "further_charges_may_be_stable": true, "transition_levels": [{"charges": "+1/0", "above_valence_band_eV": 1.27, "below_conduction_band_eV": 1.85}], "formation_energy_with_fermi_level_at_valence_band_top_eV": {"+3": -0.14, "+1": -1.11, "0": 0.15}, "formation_energy_with_fermi_level_in_mid_gap_eV": 0.15, "growth_for_these_energies": {"favours_the_defect": "most", "chemical_potentials_from_elements_at_0_K_eV": {"Eu": -0.09, "Ba": 0.0}, "in_equilibrium_with": ["solid EuS from the Materials Project"]}, "unpaired_electrons": {"+1": 6, "0": 7}, "capture_of_a_carrier": {"charge_before": 1, "captures": "electron", "zero_phonon_line_eV": 1.85, "relaxation_energy_eV": 0.45, "mean_phonon_energy_meV": 25, "huang_rhys_factor": 18.3, "classical_barrier_to_nonradiative_capture_eV": 1.08, "emission_peak_if_radiative_eV": 1.4, "emission_width_at_300_K_eV": 0.37}}, "structure": {"cell": {"a": 6.392}, "sites": [["Ba", "4a", 0, 0, 0], ["S", "4b", 0.5, 0.5, 0.5]], "relaxed_in": "r²SCAN+rVV10", "starting_structure": "a measured one from the Crystallography Open Database"}, "ground_state": {"method": "r²SCAN+rVV10", "program": "our DFT code", "energy_above_hull_meV_per_atom": 0, "magnetic_order": "none"}, "notes_on_the_results": {"notes": ["Aligned by the mean electrostatic potential, HSE06's valence-band top lies 0.40 eV below r²SCAN+rVV10's, and its conduction-band bottom 0.31 eV above r²SCAN+rVV10's, whose gap is 2.41 eV with the supercell's settings. Unless it is said below, a deep level stays put while those edges move, so its depth changes by that edge's shift.", "At a charge of +1, with six unpaired electrons and 95% of the atoms' spin on one Eu, it has 6 S at 2.95 Å, where Ba had 6 S at 3.20 Å. At a charge of 0, with seven unpaired electrons and 99% of the atoms' spin on one Eu, it has 6 S at 3.04 Å, where Ba had 6 S at 3.20 Å.", "At a charge of +1 the defect can capture an electron from the conduction-band bottom, which frees 1.85 eV. The atoms then move, by 1.5 amu^½ Å in mass-weighted distance, and give 0.45 eV to phonons, so the emission peaks at 1.40 eV. Of that relaxation, 0.22 eV is the correction for the cell's size, mostly for the ions' polarisation beyond it. The motion and its forces are only those within the cell. By the forces that set off that motion, the phonons' mean energy is 25 meV, and so the Huang–Rhys factor is 18. That makes the band 0.25 eV wide at half its height in the cold, and 0.37 eV at 300 K. The two states' parabolas cross 1.1 eV up, which is the classical barrier to capture without light. Any error in HSE06's gap passes into these energies. Stiff modes rule the phonons' mean energy, so the Huang–Rhys factor is a lower bound. This isn't the light of a transition within Eu's own d or f shells, which wasn't calculated. In our tests in GaN, this method's emission peaks were 0.15 to 0.9 eV too low.", "Where Eu has a partly filled d or f shell, its levels are less sure, since r²SCAN misplaces such a shell. At a charge of +3 a state with six unpaired electrons lay lowest in PBEsol, but had some of its charge in a band. So the one that was kept, with four unpaired electrons, may be an excited state, and that charge more stable than it seems. Spin–orbit coupling is left out, though it is strong in the f shell of Eu.", "With the Fermi level less than 1.11 eV above the valence-band top its energy is below zero, so it would form until it had pushed the Fermi level back.", "At a charge of +3, where it isn't stable, the last carriers may be the band's own, which only so small a cell holds near the defect. Each charge's spin was set by Hund's rule. Only the nearest neighbours are listed, so longer bonds may be left out. HSE06 often makes so wide a gap too narrow, by a few tenths of an eV or, in the widest, by over 2 eV, so levels may lie further from one edge or both than is given, and one just inside the true gap may be missed. The edges' error also passes into the formation energies of charged states, and of those with a shallow or localised carrier."]}, "run_times": {"this_property": ["Our DFT code, r²SCAN single point, 2 runs (2 atoms): 4 s (5×5×5 k-mesh) and 4 s (8×8×8 k-mesh) on 4 vCPUs (AMD EPYC).", "Our DFT code, r²SCAN single point with band energies, 3 runs (2 atoms, 5×5×5 k-mesh): from 3 s (bands at 6 k-points) to 5 s (bands at 47 k-points) on 4 vCPUs (AMD EPYC), summing to 12 s.", "Our DFT code, HSE06 single point with band energies (2 atoms, 5×5×5 k-mesh, bands at 2 k-points): 10 s on 16 vCPUs (Intel Xeon).", "Our DFT code, r²SCAN single point with band energies (2 atoms, 7×7×7 k-mesh, bands at 4 k-points): 4 s on 4 vCPUs (Intel Xeon).", "Our DFT code, r²SCAN DFPT Γ-point phonons, permittivity and Born charges with their ground state (2 atoms, 6×6×6 k-mesh, further k-points of its own for the field's response): 11 s on 4 vCPUs (Intel Xeon).", "pydefect, finite-size charge corrections, 20 runs: 1 to 3 s each on 4 vCPUs, summing to 40 s.", "Its runs, timed or not, include those on the perfect crystal, and any on an element, but not those behind its hull of competing phases."]}}